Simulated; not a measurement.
{"formula": "Mo3Cr3Si2", "space_group": "R32", "property": "a calculation that gave no result", "of": {"calculation": "magnetocrystalline anisotropy", "settings": {"functional": "r2SCAN", "self-consistent": false}}, "method": {"name": "magnetocrystalline anisotropy, for the crystal as relaxed in r²SCAN", "program": "dft"}, "notes": ["The remaining notes are on the crystal's structure and ground state.", "r²SCAN puts the magnetic metals Cr, Fe and Co too low in energy beside many of their compounds, so one that has been made can seem unstable, most of all where that element is among its competing phases.", "r²SCAN can give a metal moments that are too large, or that the real one lacks, and can choose the wrong order."], "structure": {"cell": {"a": 6.666, "c": 8.147}, "sites": [["Mo", "9d", 0.2495, 0, 0], ["Cr", "9e", 0.7489, 0, 0.5], ["Si", "6c", 0, 0, 0.2583]], "relaxed_in": "r²SCAN", "starting_structure": "a calculated one from the Materials Project"}, "ground_state": {"method": "r²SCAN", "program": "dft", "energy_above_hull_meV_per_atom": 74, "magnetic_order": "ferrimagnetic"}, "notes_on_the_results": {"notes": ["The anisotropy is not settled, since the spins' response to spin–orbit coupling comes out unstable. An unstable response may be the method's fault, or the calculated collinear order may be no minimum."]}, "run_times": {"this_calculation": ["r²SCAN single point with force-theorem magnetic anisotropy, stopped by an error, 3 runs (8 atoms, 432 k-points, spin-polarised): 96 s to 3.2 min each on 16 vCPUs (AMD EPYC), summing to 6.7 min."]}}